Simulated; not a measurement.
{"title": "CH₃(g) + H* → CH₄(g), at a surface In atom on H-covered InN(0001)", "sort": "abstraction by a radical", "process": "epitaxy on InN from the vapour, or its doping, pretreatment or contamination", "equation": "CH₃(g) + H* → CH₄(g)", "surface": "H-covered InN(0001): the face that ends in In. Three top atoms in four bear H. The site is a surface In atom. In the equation, * marks a group on the surface.", "molecules": ["the methyl radical"], "series": [{"series": "abstraction by a radical, as the crystal changes (reaction: CH₃(g) + H* → CH₄(g); face: (0001); cover of the other sites: H)", "what_changes": "the crystal", "here": "InN, at a surface In atom, with one top atom in four uncovered"}, {"series": "abstraction by a radical, as the reaction changes (crystal: InN; face: (0001); cover of the other sites: H; at a surface In atom, with one top atom in four uncovered)", "what_changes": "the reaction", "here": "CH₃(g) + H* → CH₄(g)"}, {"series": "abstraction by a radical, as the face changes (reaction: CH₃(g) + H* → CH₄(g); crystal: InN; cover of the other sites: H)", "what_changes": "the face", "here": "(0001), at a surface In atom, with one top atom in four uncovered"}], "method": {"slab": "The slab has 8 atomic layers, and was built at the bulk's r²SCAN+rVV10 lattice constants. Its lowest two layers are held, as is the underside's ending of H on three dangling bonds in four and BF₃ on the fourth. The top's reconstruction and cover were chosen, and weren't tested against others. For this record DFT relaxed all but the 45 held atoms of the slab's 126 (In₄₈B₃N₄₈H₁₈F₉), in a periodic cell of 12.25 by 12.25 Å at 120° (1.30 nm²) that is 30 Å high.", "dft": "Plane-wave PAW DFT in our DFT code, with a cutoff of 570 eV (around which the plane waves fade out), a 2×2 mesh of k-points shifted from Γ by 0.5 and 0.5 of a step, Gaussian smearing of 0.02 eV and a dipole correction. Each gas is one molecule in a box, at the same cutoff. Structures were converged on r²SCAN+rVV10's own forces, to 0.03 eV/Å unless a doubt says otherwise, by our optimiser, in which a learned potential only chooses the next point. Each energy is then a single point with a search for lower electronic states, magnetic ones included. The values in HSE06-D3(BJ), rev-vdW-DF2 and RPBE are such single points on r²SCAN+rVV10's structures, and not those methods' own minima or saddles. RPBE has no dispersion term, so can put a state that dispersion binds, as it does a large adsorbed molecule, far too high.", "search": "Paths were searched with the potential PET-MAD (PET-MAD-S 1.6, learned from r²SCAN without spin), with D3(BJ) added. From 1 choice of reacting atoms it relaxed 80 poses with the bonds half made, tried to climb from 13 of them to saddles, and drove the bonds from 10 other starts, and found 10 paths, repeats included. One of the lowest paths was then tried in DFT. A lower path, or another reaction altogether, may exist. Any barrier between the gas and the path's start wasn't searched for in DFT.", "zero_point_terms": "They are harmonic, from the vibrations of 9 atoms at and around the reacting bonds, with all the others held. Each is for r²SCAN+rVV10's own states, and needn't suit a method whose value is between others.", "warnings": "The optimiser's points go through the program's interface for dynamics, which can warn of a trajectory's energy whenever the search jumps to an unrelated structure. A real change of electronic state at a given structure shows against its single point, and is then listed as a doubt."}, "known_errors": ["This sort of step missed our check against measurements. Against 3 measured activation energies for an H atom to take hydrogen from silicon or diamond, with zero-point terms added and the lowest of our mechanisms for each, r²SCAN+rVV10 was off by 0.15 eV on average (131% of their mean size), and too low in each. Most of that error is diamond's, as silicon has almost no barrier.", "In 94 random steps of this kind, a second search with two to four times the tries found a path more than 0.1 eV lower, or one with no barrier, in 6, where barriers averaged 1.0 eV. Six slower ones hadn't ended, and neither search can find a mechanism that wasn't among its routes.", "On our structures, mostly of non-metals, VASP's single points repeated 133 of r²SCAN+rVV10's barriers to 0.008 eV on average (1% of their mean size), and 159 reaction energies to 0.012 eV (1%). A finer k-mesh moved such values by under 0.01 eV on average (under 1%), and by 0.17 eV at most.", "Energies are electronic ones, extrapolated to no smearing, with no zero-point, thermal or entropy terms and no spin–orbit coupling. They hold for this slab and coverage, and the slab's size wasn't varied for this case."], "doubts": ["Some of these results are doubtful; see the notes after them."], "reacting_bonds": {"site_and_mechanism": "the radical bonds to the H atom", "bonds_to_form": ["C127–H125"], "bonds_to_break": ["In6–H125"]}, "outcome": "No barrier was found along this path. DFT followed it downhill to the reacted state. It starts 0.07 eV below the reactants apart, with the gas's nearest atom 2.6 Å from one of the surface's. The path's largest rise is from the path's end to the products apart.", "values": [{"quantity": "barrier from the path's start to its end", "definition": "No saddle was found, in r²SCAN+rVV10. The other methods didn't test that.", "eV": {"r²SCAN+rVV10": 0.0}}, {"quantity": "largest rise", "definition": "Each method's own largest rise from one state to a later one, between the reactants and the products, among the states that it calculated. In r²SCAN+rVV10 it's from the path's end to the products apart.", "eV": {"r²SCAN+rVV10": 0.32, "HSE06-D3(BJ)": 0.34, "rev-vdW-DF2": 0.22, "RPBE": 0.0}, "agreement": "The slab's 3 methods with dispersion span 0.12 eV, or 38% of r²SCAN+rVV10's value.", "zero_point_term_to_add_eV": {"r²SCAN+rVV10": -0.03}}, {"quantity": "reaction energy", "definition": "The energy of the products apart less that of the reactants apart. It's negative where the step releases energy. The surface after was relaxed from this path's end, and may not be in its lowest form.", "eV": {"r²SCAN+rVV10": -2.15, "HSE06-D3(BJ)": -2.22, "rev-vdW-DF2": -2.39, "RPBE": -2.34}, "agreement": "The slab's 3 methods with dispersion agree on the sign, and span 0.24 eV, or 11% of r²SCAN+rVV10's value. RPBE, without dispersion, has the same sign as r²SCAN+rVV10.", "zero_point_term_to_add_eV": {"r²SCAN+rVV10": 0.24}}, {"quantity": "reaction energy before anything leaves", "definition": "The energy of the path's end less that of the reactants apart.", "eV": {"r²SCAN+rVV10": -2.47, "HSE06-D3(BJ)": -2.57, "rev-vdW-DF2": -2.61, "RPBE": -2.2}, "agreement": "The slab's 3 methods with dispersion agree on the sign, and span 0.14 eV, or 6% of r²SCAN+rVV10's value. RPBE, without dispersion, has the same sign as r²SCAN+rVV10.", "zero_point_term_to_add_eV": {"r²SCAN+rVV10": 0.27}}, {"quantity": "desorption energy of what leaves", "definition": "The energy of the products apart less that of the path's end. It includes the surface's relaxation afterwards, and no barrier to it was searched for.", "eV": {"r²SCAN+rVV10": 0.32, "HSE06-D3(BJ)": 0.34, "rev-vdW-DF2": 0.22, "RPBE": -0.14}, "agreement": "The slab's 3 methods with dispersion agree on the sign, and span 0.12 eV, or 38% of r²SCAN+rVV10's value. RPBE, without dispersion, has the opposite sign to r²SCAN+rVV10.", "zero_point_term_to_add_eV": {"r²SCAN+rVV10": -0.03}}], "notes": ["In HSE06-D3(BJ) the total moment of the path's end and the surface after the step doesn't fit the number of electrons, since levels are partly filled over the k-points. A state with a gap may lie lower in that method."], "states": {"about": "All of these are r²SCAN+rVV10's, unless a key names another method. An atom's number is its place in the cell, and a bonded neighbour is any atom within about 1.3 times the sum of the covalent radii, which at a saddle can be a mere contact. Energies count from the surface before the step, with any arriving gas far away. Stiff vibrations are the harmonic ones above 1300 cm⁻¹, of the atoms around the reacting bonds alone. Atoms' moments are Hirshfeld's. A slab's gap and edges are those of the whole thin slab at its k-points, surface states and underside included, so they aren't the material's own. Those points omit Γ, so they can overstate even the slab's gap, and serve only to compare states. Where a molecule has no bound empty level, its LUMO is a state of its box. The dipole is the whole cell's, and is positive where its positive end is on top.", "in_order": [{"state": "the surface before the step", "is": "a minimum", "lengths_Å": {"In6–H125": 1.73}, "stiff_vibrations_per_cm": [1778], "bonded_neighbours_Å": {"In6": "H125 1.73, N17 2.18, N16 2.20, N20 2.20", "H125": "In6 1.73"}, "bader_charges_e": {"In6": 1.39, "H125": -0.34}, "gap_eV": {"r²SCAN+rVV10": 1.37, "HSE06-D3(BJ)": 1.99}, "band_edges_from_the_vacuum_eV": {"r²SCAN+rVV10": {"highest_filled": -6.63, "lowest_empty": -5.27}, "HSE06-D3(BJ)": {"highest_filled": -7.07, "lowest_empty": -5.08}}, "dipole_e_Å": 0.76}, {"state": "the arriving gas", "is": "a molecule of CH₃", "stiff_vibrations_per_cm": [1402, 1403, 3118, 3297, 3297], "bonded_neighbours_Å": {"C127": "H128 1.08, H130 1.08, H129 1.08"}, "bader_charges_e": {"C127": -0.1}, "moments_muB": {"molecule": 1.0, "C127": 0.82}, "homo_lumo_gap_eV": {"r²SCAN+rVV10": 3.84, "HSE06-D3(BJ)": 4.4}}, {"state": "the path's start", "is": "no minimum, but the point from which DFT's free relaxation began, as the potential's search placed it", "energy_eV": -0.07, "lengths_Å": {"C127–H125": 2.55, "In6–H125": 1.74}}, {"state": "the path's end", "is": "a minimum", "energy_eV": -2.47, "lengths_Å": {"C127–H125": 1.09, "In6–H125": 2.85}, "stiff_vibrations_per_cm": [1322, 1332, 1544, 1553, 2996, 3104, 3112, 3124], "bonded_neighbours_Å": {"In6": "N17 2.10, N16 2.11, N20 2.11", "H125": "C127 1.09", "C127": "H130 1.09, H125 1.09, H129 1.09, H128 1.09"}, "bader_charges_e": {"In6": 1.5, "H125": -0.01, "C127": -0.06}, "gap_eV": {"r²SCAN+rVV10": 0.0, "HSE06-D3(BJ)": 0.0}, "dipole_e_Å": 1.26}, {"state": "the surface after the step", "is": "a minimum", "bonded_neighbours_Å": {"In6": "N17 2.09, N16 2.11, N20 2.11"}, "bader_charges_e": {"In6": 1.45}, "gap_eV": {"r²SCAN+rVV10": 0.0, "HSE06-D3(BJ)": 0.0}, "dipole_e_Å": 1.09}, {"state": "the leaving gas", "is": "a molecule of CH₄", "lengths_Å": {"C127–H125": 1.09}, "bonded_neighbours_Å": {"H125": "C127 1.09", "C127": "H130 1.09, H129 1.09, H128 1.09, H125 1.09"}, "bader_charges_e": {"H125": -0.01, "C127": 0.02}, "homo_lumo_gap_eV": {"r²SCAN+rVV10": 9.74, "HSE06-D3(BJ)": 10.18}}]}, "structures": {"about": "Positions in Å of the reacting groups and the atoms that hold them, with the vacuum along +z. The slab is periodic in its plane, so two bonded atoms may be printed a cell apart. The minima and saddles are r²SCAN+rVV10's.", "the path's start": "In6 4.06 3.54 17.41; N16 5.12 1.80 16.56; N17 2.04 3.54 16.58; N20 5.12 5.27 16.56; H125 4.10 3.52 19.15; C127 4.17 3.10 21.66; H128 3.76 2.12 21.50; H129 5.23 3.26 21.63; H130 3.51 3.92 21.91", "the path's end": "In6 4.06 3.54 16.95; N16 5.14 1.77 16.57; N17 2.00 3.54 16.57; N20 5.15 5.31 16.57; H125 3.64 4.56 19.58; C127 4.06 3.60 19.89; H128 3.40 2.78 19.58; H129 5.08 3.47 19.53; H130 4.10 3.59 20.98"}, "notes_on_the_results": {"doubts": ["In the path's end and the surface after the step the total moment doesn't fit the number of electrons, since levels are partly filled. That is no true spin state of one reacting site."]}, "run_times": ["relaxations with the learned potential PET-MAD and D3(BJ) (126 atoms): 32 s on 8 vCPUs (Intel Xeon).", "search for the step's paths with the learned potential PET-MAD and D3(BJ) (130 atoms): 1,558 s on 16 vCPUs (AMD EPYC).", "r²SCAN+rVV10 relaxation in our DFT code, with the learned potential PET-MAD choosing the steps, 2 runs (125 to 126 atoms): 122 to 301 s each on 16 vCPUs (AMD EPYC).", "r²SCAN+rVV10 single point in our DFT code, with a search for lower electronic states, 4 runs (125 to 130 atoms): 292 to 727 s each on 16 vCPUs (AMD EPYC, Intel Xeon).", "r²SCAN+rVV10 relaxation of a molecule in our DFT code, with the learned potential PET-MAD choosing the steps, 2 runs (4 to 5 atoms): 19 to 54 s each on 8 vCPUs (AMD EPYC).", "r²SCAN+rVV10 single point of a molecule in our DFT code, with a search for lower electronic states, 2 runs (4 to 5 atoms): 43 to 67 s each on 8 vCPUs (AMD EPYC, Intel Xeon).", "r²SCAN+rVV10 search for saddles and their ends in our DFT code, with the learned potential PET-MAD choosing the steps (130 atoms): 1,288 s on 16 vCPUs (AMD EPYC).", "rev-vdW-DF2 single point of a molecule in our DFT code, with a search for lower electronic states, 2 runs (4 to 5 atoms): 18 to 28 s each on 8 vCPUs (AMD EPYC).", "RPBE single point of a molecule in our DFT code, with a search for lower electronic states, 2 runs (4 to 5 atoms): 18 to 30 s each on 8 vCPUs (AMD EPYC, Intel Xeon).", "HSE06-D3(BJ) single point of a molecule in our DFT code, with a search for lower electronic states, 2 runs (4 to 5 atoms): 21 to 57 s each on 8 vCPUs (AMD EPYC, Intel Xeon).", "rev-vdW-DF2 single point in our DFT code, with a search for lower electronic states (126 atoms): 189 s on 16 vCPUs (AMD EPYC).", "RPBE single point in our DFT code, with a search for lower electronic states (126 atoms): 146 s on 16 vCPUs (AMD EPYC).", "HSE06-D3(BJ) single point in our DFT code, with a search for lower electronic states (126 atoms): 2,280 s on 16 vCPUs (Intel Xeon).", "rev-vdW-DF2 single points on 2 structures in our DFT code, with a search for lower electronic states (130 atoms): 540 s on 16 vCPUs (AMD EPYC).", "RPBE single points on 2 structures in our DFT code, with a search for lower electronic states (130 atoms): 408 s on 16 vCPUs (AMD EPYC).", "HSE06-D3(BJ) single points on 2 structures in our DFT code, with a search for lower electronic states (130 atoms): 68 s on one H100.", "r²SCAN+rVV10 force constants by finite differences in our DFT code, 3 runs (125 to 130 atoms): 1,227 to 3,495 s each on 16 vCPUs (AMD EPYC, Intel Xeon).", "r²SCAN+rVV10 force constants by finite differences in our DFT code, 2 runs (4 to 5 atoms): 89 s each on 8 vCPUs (AMD EPYC)."]}